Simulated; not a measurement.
{"formula": "MgZn2Ga2", "space_group": "I4/mmm", "property": "Bader charges", "method": {"name": "r²SCAN, with Bader's analysis of the density", "program": "our DFT code", "known_error": "In our tests on over 100 crystals, our DFT code's and VASP's mean charges of an element differed by 0.01 e in the median, and by about 0.3 e at most, in perchlorates, where our DFT code's match a calculation with all the electrons."}, "notes": ["A Bader charge is not an oxidation state: in a salt it's usually smaller, and in an alloy it also counts how the atoms share the space.", "Our own script averages the atoms' charges, and gives any maximum of the density on a bond between two like atoms of a non-metal or metalloid to those atoms.", "Electrons between the atoms, as in an electride, count as an atom's unless the density has a maximum there."], "structure": {"cell": {"a": 3.93, "c": 11.299}, "sites": [["Mg", "2a", 0, 0, 0], ["Zn", "4d", 0, 0.5, 0.25], ["Ga", "4e", 0, 0, 0.3927]], "relaxed_in": "r²SCAN", "starting_structure": "a calculated one from the Alexandria database"}, "values": {"mean_charges_e": {"Mg": 1.58, "Zn": -0.03, "Ga": -0.75}, "mean_basin_volumes_Å3": {"Mg": 7.5, "Zn": 16.4, "Ga": 23.4}}, "ground_state": {"method": "r²SCAN", "program": "our DFT code", "energy_above_hull_meV_per_atom": 46, "magnetic_order": "none"}, "run_times": {"this_property": ["Our DFT code, r²SCAN single point with Bader charges (5 atoms, 972 k-points): 18 s on 4 vCPUs (Intel Xeon)."]}}